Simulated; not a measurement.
{"property": "binding of a point defect to a dislocation", "host": "SiC", "host_structure": "4H", "dislocation": "threading edge (a-type) dislocation", "burgers_vector": "1/3⟨11-20⟩, 3.08 Å long", "line": "[0001]", "glide_plane": "{1-100}", "form": "a bonding from a further search", "defect": "interstitial B", "series": ["Interstitials at the threading edge (a-type) dislocation in 4H-SiC, by defect", "Interstitial B at the dislocations of 4H-SiC, by dislocation"], "definition": "The defect's energy in the perfect crystal less that at its best place found at the core, each over the same cell without it, so that a positive value means attraction. The defect is defined by the atoms added and removed, and may take any shape. The main value has the Fermi level at the middle of each method's own gap, and on each side the charge that HSE06 makes stable there, among those found. The cores' own bands keep their filling.", "cell": "A periodic cell of 480 atoms, 10.1 Å long along the line, has two straight dislocations of opposite sign. Each lies 14 Å from the nearest other, and the cell was strained to cancel its mean stress, except along the line. One dislocation takes the defect.", "method": "Plane-wave PAW DFT in our DFT code, at 0 K, with no vibrations or spin–orbit coupling. Every run has a cutoff of 330 eV (the middle of its fade, and below the program's default for many elements) and Gaussian smearing of 0.01 eV. r²SCAN relaxed the structures, at its own lattice. The values in HSE06 and a dielectric-dependent r²SCAN hybrid (15.1% exact exchange, which is 1/ε∞ in r²SCAN) are single points on those. Each supercell's energy follows our DFT code's search for lower electronic states, magnetic ones included. The reference is a perfect supercell of 480 atoms with the same length along the line. Forces are under 0.02 eV/Å, at the k-point (¼, ¼, ¼). Charged cells have Kumagai and Oba's correction, with r²SCAN's static permittivity (a mean of 10.0), and the two cells are aligned by the potential at the atoms farthest from the cores. A charge counts only where our own test finds its carriers bound to the defect, and not spread through the cell or along a core. A carrier that only a hybrid's own relaxation would trap is missed.", "search": "At the core the learned potential PET-MAD made 96 relaxations, from unlike hollows and other places and from random leaps. At each charge of the main search another learned potential relaxed 76 starts. In 120 more in all, the interstitial had changed places with a near atom. DFT relaxed 10 structures: the lowest of those, and at other charges its own lowest and some with a bond opened. The perfect crystal was searched likewise, with 30 in DFT.", "known_errors": "This kind of calculation missed its small check against measurements. In Si, r²SCAN binds neutral O 44% and neutral B 90% more strongly than measured, and neutral Au 53% more weakly, though measurements average over sites. A weaker check of sites, mostly against images of nitride alloys, passed with 9 of 10: in eight cases in GaN, AlN and diamond (four from one experiment) r²SCAN puts the solute on the observed side of the core, as its size alone would, and in GaN it picks the dislocation that gathers more Al, but not the one that gathers more Mg. Binding energies in other hosts, and the charge levels, are unchecked. In 15 repeats, a cell with 1.8 times the atoms changed r²SCAN's binding by 0.025 eV (3%) on average, and by up to 0.08 eV (20%) for a charged dopant in GaAs. In 5, a longer line changed it by 0.016 eV (1%) on average. In 29 random cases, two searches from different seeds, one twice as wide and neither with exchanges of atoms, gave main values within 0.05 eV in 25. For a vacancy and an interstitial in SiC they differed by 0.6 and 0.7 eV (19 and 66%). In 6 cases the energy at some charge differed by over 0.1 eV, so the other charges and the levels are less sure. On 67 bindings in 14 semiconductors, r²SCAN in VASP differed by 0.024 eV (2%) on average, and at most by 0.18 eV (43%), for Cu in InP. That leaves out five in which VASP ended in another spin state, and those in which it gave no value. In 58 tests of r²SCAN, PBEsol and RPBE on small cells, these settings gave forces within 0.5% of those at 600 eV with the default cores.", "doubts": ["Some of these results are doubtful; see the notes after them."], "charge": {"at_the_core": 0, "in_the_perfect_crystal": 1}, "binding_energy_eV": {"r²SCAN": 8.89, "HSE06": 8.82, "dielectric-dependent r²SCAN hybrid": 9.09}, "agreement": "All find attraction. They span 0.27 eV, or 3% of their mean size.", "by_charge": {"+3": {"r²SCAN at the core": "changes the other dislocation's bonds, probably by passing carriers to it", "r²SCAN in the perfect crystal": "4 C at 1.74–1.76 Å, 0.0 μB"}, "+2": {"r²SCAN at the core": "not calculated", "r²SCAN in the perfect crystal": "3 C at 1.67 Å, 1.0 μB"}, "+1": {"r²SCAN at the core": "3 C at 1.54–1.60 Å, 0.0 μB", "r²SCAN in the perfect crystal": "3 C at 1.74 Å, 0.0 μB", "binding_eV": {"r²SCAN": 8.53, "HSE06": 8.67}}, "0": {"r²SCAN at the core": "2 C at 1.55–1.58 Å, 1.0 μB", "r²SCAN in the perfect crystal": "1 C + 1 Si at 1.40–1.87 Å, 1.0 μB", "binding_eV": {"r²SCAN": 9.99}}, "−1": {"r²SCAN at the core": "2 C at 1.55–1.58 Å, 0.0 μB", "r²SCAN in the perfect crystal": "1 C + 1 Si at 1.45–1.88 Å, 0.0 μB", "binding_eV": {"r²SCAN": 10.57, "HSE06": 10.79}}, "−2": {"r²SCAN at the core": "not calculated", "r²SCAN in the perfect crystal": "1 C + 1 Si at 1.49–1.82 Å, 1.0 μB, and metastable, as freeing carriers to a band gains 0.99 eV"}, "−3": {"r²SCAN at the core": "changes the other dislocation's bonds, probably by passing carriers to it", "r²SCAN in the perfect crystal": "leaves electrons in a band"}}, "charge_levels": {"about": "Transitions between the charges that count, in eV above the perfect crystal's valence edge, so with no shallow, hydrogen-like ones. HSE06 has only the charges that r²SCAN makes stable in or near its gap, at the core or in the crystal. The core's are given only within the window in which the clean core stays neutral, as judged by the clean array's bands and by opening or forming a bond to trap two carriers, with like trials of one. Here it's narrowed by a deeper trap, which separate runs found by relaxing a guest's charged form without the guest.", "r²SCAN": {"crystal's_gap": 2.61, "in_the_perfect_crystal": {"+3/+2": 0.5, "+2/+1": 1.14, "+1/−1": 2.16}, "window": [0.69, 1.22], "at_the_core": {"+1/0": 0.95}, "binding_eV_with_the_Fermi_level_at_the_window's_ends": [8.09, 8.81]}, "HSE06": {"crystal's_gap": 3.14, "in_the_perfect_crystal": {"+3/+2": 0.96, "+2/+1": 1.5, "+1/−1": 2.61}, "window": [0.97, 1.71], "at_the_core": {"+1/0": 1.42, "0/−1": 1.68}, "binding_eV_with_the_Fermi_level_at_the_window's_ends": [8.14, 8.99]}}, "by_place": {"about": "r²SCAN's binding at each unlike place that it relaxed, with the charge +1 there and in the perfect crystal.", "columns": ["x from the core's middle (Å)", "y", "the clean site's volume (% over the crystal's)", "nearest atoms", "binding (eV)"], "rows": [[0.3, 2.5, 1.0, "3 C at 1.54–1.60 Å", 8.53], [0.0, 0.3, 21.8, "2 C at 1.56–1.59 Å", 8.01]]}, "structures_in_r²SCAN": {"about": "Of the main states. Atoms are given in Å from the guest, with z along the line, and at the core y normal to {1-100}. The crystal's nearest neighbours are 1.89 Å apart. An interstitial's clean site is the six nearest atoms of the clean cell. A Löwdin charge depends on its basis, and suits only a comparison of the two places.", "clean_core": {"period_ang": 10.08, "in_10.08_ang_of_line": {"rings_of_3_4_5_or_7_atoms": {"4": 1, "5": 2, "7": 2}, "atoms_without_their_four_usual_neighbours": {"C bonded to 1 C and 3 Si": 2, "C bonded to 3 Si": 3, "Si bonded to 3 C": 3, "Si bonded to 3 C and 1 Si": 2}}, "shortest_and_longest_bonds_ang": {"Si–C": [1.74, 2.07], "Si–Si": [2.21, 2.21], "C–C": [1.63, 1.63]}, "least_and_greatest_bond_angle_deg": [81, 135]}, "at_the_core": {"ang_from_the_core's_middle": 0.3, "side": "level with its middle", "clean_site's_Voronoi_volume_percent_over_the_crystal's": 21.8, "electron's_potential_energy_at_the_clean_site_over_the_far_atoms'_eV": 0.07, "nearest_atoms": "2 C at 1.55–1.58 Å", "host_atoms_that_moved_over_0.3_bonds": 0, "Lowdin_charge_e": -0.07, "moment_added_to_the_cell_muB": 1.0, "guest's_Hirshfeld_moment_muB": 0.01, "atoms": ["B 0.00 0.00 0.00", "C 1.08 -1.11 -0.15", "C 0.30 1.54 -0.18", "Si -1.98 -0.14 0.43", "Si 1.02 -0.98 -2.06", "Si 0.32 1.50 -2.07", "Si -1.11 2.53 0.44", "Si 2.76 -0.34 0.43", "C -2.52 1.55 -0.19", "Si 0.61 -2.90 0.45", "Si 1.79 2.42 0.43", "C -1.96 -0.31 2.33", "Si -0.73 0.86 2.95"]}, "in_the_perfect_crystal": {"nearest_atoms": "3 C at 1.74 Å", "host_atoms_that_moved_over_0.3_bonds": 0, "Lowdin_charge_e": -0.25, "moment_added_to_the_cell_muB": 0.0, "charge_correction_eV": 0.08, "atoms": ["B 0.00 0.00 0.00", "C 0.00 1.69 0.43", "C 1.46 -0.84 0.43", "C -1.46 -0.84 0.43", "Si 1.64 0.95 1.15", "Si -1.64 0.95 1.15", "Si 0.00 -1.89 1.15", "Si 0.00 1.70 -1.49", "Si -1.47 -0.85 -1.49", "Si 1.47 -0.85 -1.49", "C 1.58 0.91 -2.13", "C 0.00 -1.82 -2.13", "C -1.58 0.91 -2.13"]}}, "notes_on_the_results": {"doubts": ["In r²SCAN the clean cell would itself take up charge at that Fermi level, so the neutral line isn't the true reference there.", "The cell's two cores are bonded differently, and the defect's has more dangling bonds than the other, so a better rebuilt core would probably bind less."]}, "run_times": ["r²SCAN relaxation of the host alone in the dipole's cell, with a search for lower electronic states, in our DFT code (480 atoms): 604 s on 16 vCPUs (AMD EPYC).", "a search of a defect's sites and shapes, with the learned potential PET-MAD, 2 runs (480 atoms): 336 to 623 s each on 16 vCPUs (AMD EPYC).", "r²SCAN relaxation of the defect in the dipole's cell, with a search for lower electronic states, in our DFT code, 10 runs (481 atoms): 16 to 54 s each on one H100.", "relaxations with a learned potential, and not DFT, 19 runs (481 atoms): 7 to 26 s each on one shared H100.", "r²SCAN relaxation of the host after the guest has left, in the dipole's cell, with a search for lower electronic states, in our DFT code, 2 runs (480 atoms): 21 to 23 s each on one H100.", "HSE06 single point of the defect in the dipole's cell, with a search for lower electronic states, in our DFT code, 3 runs (481 atoms): 23 to 24 s each on one H100.", "HSE06 single point of the host alone in the dipole's cell, with a search for lower electronic states, in our DFT code (480 atoms): 24 s on one H200.", "r²SCAN relaxation of carriers that the clean core traps, in the dipole's cell, with a search for lower electronic states, in our DFT code, 13 runs (480 atoms): 650 to 3,974 s each on 16 vCPUs (AMD EPYC, Intel Xeon).", "HSE06 single point of carriers that the clean core traps, in the dipole's cell, with a search for lower electronic states, in our DFT code, 2 runs (480 atoms): 26 to 27 s each on one H200.", "HSE06 single point of carriers that the clean core traps, in the dipole's cell, with a search for lower electronic states, in our DFT code, 4 runs (480 atoms): 965 to 1,802 s each on 16 vCPUs (AMD EPYC, AMD EPYC 9755, Intel Xeon).", "r²SCAN relaxation of the host after the guest has left, in the dipole's cell, with a search for lower electronic states, in our DFT code (480 atoms): 831 s on 16 vCPUs (Intel Xeon).", "dielectric-dependent r²SCAN hybrid single point of the defect in the dipole's cell, with a search for lower electronic states, in our DFT code (481 atoms): 30 s on one H100.", "dielectric-dependent r²SCAN hybrid single point of the host alone in the dipole's cell, with a search for lower electronic states, in our DFT code (480 atoms): 31 s on one H200.", "r²SCAN relaxation of the host alone in the perfect supercell, with a search for lower electronic states, in our DFT code (480 atoms): 204 s on 16 vCPUs (AMD EPYC).", "r²SCAN relaxation of the defect in the perfect supercell, with a search for lower electronic states, in our DFT code, 30 runs (481 atoms): 15 to 57 s each on one H100.", "HSE06 single point of the defect in the perfect supercell, with a search for lower electronic states, in our DFT code, 4 runs (481 atoms): 23 to 25 s each on one H100.", "HSE06 single point of the host alone in the perfect supercell, with a search for lower electronic states, in our DFT code (480 atoms): 27 s on one H100.", "dielectric-dependent r²SCAN hybrid single point of the defect in the perfect supercell, with a search for lower electronic states, in our DFT code (481 atoms): 30 s on one H100.", "dielectric-dependent r²SCAN hybrid single point of the host alone in the perfect supercell, with a search for lower electronic states, in our DFT code (480 atoms): 33 s on one H100."]}